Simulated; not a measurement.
{"formula": "Ce3BeCrS7", "space_group": "P6_3", "property": "a calculation that gave no result", "of": {"calculation": "small strains"}, "method": {"name": "small strains, for the crystal as relaxed in r²SCAN", "program": "The DFT code for the ground state"}, "notes": ["The remaining notes are on the crystal's structure and ground state.", "r²SCAN leaves the 4f electron of trivalent Ce at the Fermi level, which can make an insulator a metal. A partly filled 4f shell has several states in r²SCAN, and a calculation can end in one that is up to 0.1 eV per atom above the lowest.", "Beside the open 4f shell of trivalent Ce, Eu or Yb, the gap in r²SCAN usually opens at the 4f levels, and was 4 to 8 times too narrow in our tests on five oxides.", "r²SCAN can choose the wrong magnetic order, or give one to a crystal that really has none."], "caution": "The crystal's structure or ground state is in some doubt; see the notes after the results.", "structure": {"cell": {"a": 10.032, "c": 5.989}, "sites": [["Ce", "6c", 0.1442, 0.3905, 0], ["Be", "2b", "1/3", "2/3", 0.4126], ["Cr", "2a", 0, 0, 0.309], ["S", "2b", "1/3", "2/3", 0.7639], ["S", "6c", 0.0829, 0.2185, 0.5622], ["S", "6c", 0.1093, 0.5889, 0.2836]], "relaxed_in": "r²SCAN", "starting_structure": "a calculated one from the Materials Project"}, "ground_state": {"method": "r²SCAN", "program": "dft", "energy_above_hull_meV_per_atom": 23, "magnetic_order": "ferrimagnetic", "kind_of_order_is_decided_in_this_method": false}, "notes_on_the_results": {"notes": ["A strained cell's electrons did not reach self-consistency.", "The remaining notes are on the crystal's structure and ground state.", "The magnetic order is undecided, since the lowest states are too close to rank with confidence.", "In its magnetic order, a distortion shifts atoms by up to 0.01 Å, which is averaged out in the structure that is given."]}, "run_times": {"this_calculation": ["r²SCAN relaxation in a fixed cell for the elastic constants, with its SCF unconverged, 7 runs (24 atoms, 396 k-points, spin-polarised): 42 to 93 min each on 16 vCPUs (AMD EPYC), summing to 7.1 h."]}}